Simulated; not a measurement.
{"defect": "interstitial O", "place": "0.4 Å into the monolayer WSe₂ from interface 1, monolayer WSe₂ under amorphous Al₂O₃", "stack": "amorphous Al₂O₃ on monolayer WSe₂", "series": ["interstitial O in a stack of amorphous Al₂O₃ on monolayer WSe₂, by its depth at interface 1, monolayer WSe₂ under amorphous Al₂O₃"], "model": "The clean cell has 220 atoms and is 13.2 × 11.4 Å in the plane. It repeats 6 Å of monolayer WSe₂ and 13 Å of amorphous Al₂O₃, with no vacuum. The periodic stack alternates unstrained monolayer WSe₂ with amorphous Al₂O₃, whose outermost O atoms are 11 Å apart, across van der Waals gaps. The oxide's faces have 2.7 H atoms per nm², in six hydroxyl groups and one water molecule that is bound to Al. The oxide was melted and quenched alone, between flat walls, on the learned potential NEP89, and then annealed on the learned potential PET-MAD, while a restraint kept the film from polarising along the normal. This one was chosen from 8 that r²SCAN+rVV10 relaxed, by their energies, gaps, built-in fields and odd coordinations. r²SCAN+rVV10 aged it by keeping whichever of 126 local disturbances lowered it, and relaxed its atoms and its period. It is one model of many possible local structures.", "method": "Plane-wave PAW DFT in our DFT code, with waves that fade out about a cutoff of 510 eV and end at 561, the one k-point (¼, ¼, ¼) and 0.01 eV of Gaussian smearing. The meta-GGA r²SCAN and the screened hybrid HSE06 each relaxed all the atoms, at a fixed lattice. In this stack r²SCAN has rVV10 and HSE06 has D3(BJ), and the others have no dispersion. In the model that corrects for periodic images, the sheet has its bulk crystal's permittivities over one layer's spacing, and a further 0.6 Å of vacuum, with smoothed edges, parts it from the insulator on each side. That width was fitted to the far atoms' potentials in 58 charged states of such stacks with glasses, and in five with h-BN. The learned potential PET-MAD, which knows no charge, relaxed 76 starts near this site and proposed 29 forms. Rough neutral single points, and then the relaxed states' orbitals, suggested which charges could be stable with the Fermi level between about -0.3 and 2.0 eV on HSE06's scale below. No charge past ±4 was tried, nor past ±2 in a cell that differs from the clean one only by an O atom or an added H. r²SCAN relaxed the likeliest forms, and some that were built by rule, with the charge +1, 0, −1 or −2. In each charge that it held, it also relaxed any new form among the lowest two that another learned potential found from those forms and 32 or more distortions. That search had two rounds, whose starts and forms are counted together, repeats included. The second had more and other distortions, and handed up to twice as many forms to r²SCAN. HSE06 relaxed the lowest of them and further starts, with the charge +1, 0, −1 or −2. Each charge's lowest state was then solved again, in every functional, with a free spin and a search for lower electronic states. A charge counts only if it stays at the defect. Its periodic images are removed by this study's own solution of Komsa and Pasquarello's model, with a Gaussian charge and a fitted dipole between layers of calculated permittivity, lined up at the far atoms. As a check, HSE06 relaxed each state again in a cell of twice the area, without that search. A layer's band edges are calculated apart, in the same functional on a k-mesh, and lined up by the potential at its inner atoms. They are the bulk material's, and lack a thin layer's confinement, though a monolayer's are those of the lone sheet. A crystal's have r²SCAN's shift from spin–orbit coupling, which nothing else has, and a glass's lie in the tails of its bands. No energy has vibrations or temperature.", "known_errors": "Against 10 measured levels of dangling bonds at Si and SiC under SiO₂, HSE06 was 0.58 eV off on average (28% of the gap). That failed our check, as it did no better between like cases than predicting no change. On Si its +1/0 levels were on average 0.31 eV too low (28%), and its 0/−1 levels 0.13 eV too high (12%). On SiC those of a C adatom over a second-layer C, which may not be the measured centre, were 2.01 eV too high (62%). Against 46 measured levels of main-group defects in bulk crystals, placed in the middle of such stacks' channels, HSE06 gave a value for 43, and was 0.13 eV off on average (7% of the gap). That missed our marks, but beat predicting no change between like cases. Against 24 measured levels of transition metals placed likewise, HSE06 was 0.18 eV off on average (13% of the gap). That passed our check. Against 9 measured levels in insulators, which are less surely assigned, HSE06 gave a value for 7, and was 0.54 eV off on average (8% of the insulator's calculated gap), mostly too low. That missed our marks, but beat predicting no change between like cases. Against 36 measured valence offsets at insulators, HSE06 was 0.73 eV off on average (36% of their size), mostly too low. That missed our marks, but beat predicting no change between like cases. HSE06's isotropic hyperfine couplings were a median of 22% from 9 measured ones. That missed our marks, but beat predicting no change between like cases. A 4×4 k-mesh moved r²SCAN's formation energies of seven defects by up to 0.03 eV (about 1%) in a stack on Si that is 12 Å wide, and a Si vacancy's by 0.18 eV (about 5%) in one of 11 Å. The search for forms had one round unless the method says two, and it can miss a lower one, above all in a glass. After one round, a harder search put some charge over 0.1 eV lower in r²SCAN in 18 of 70 random defects, by 0.55 eV on average (19% of those formation energies) and up to 1.3. After two, a third round did so in 8 of 50 others, by 0.47 eV on average (23% of those formation energies) and up to 1.0. A state with fewer than two unpaired electrons had our DFT code's light search for lower electronic states, and its standard one lowered none of 180 such states. In 139 defects, VASP's r²SCAN levels on the same structures differed by 0.02 eV on average (0.8% of the first layer's HSE06 gap).", "notes": ["In HSE06's charge 0 and −1 the whole sheet has slid along the film, as only so small a cell allows. That is in its energy.", "In HSE06's charge 0 and −1 the atoms that have moved or rebonded reach nearly or right across the cell, so that form may need its own periodic images. ", "In HSE06 the far atoms' potential fits the model of charge −2 poorly, so its correction is less sure."], "conventions": "Edges, levels and orbitals count from each functional's own valence edge of monolayer WSe₂, where that layer comes nearest to the defect. A formation energy has the Fermi level there, and exchanges atoms with O₂ molecules. Atoms keep their numbers in the clean stack. The near atoms' places count from the defect's centre, with z across the layers. Each is at its periodic image nearest that, so a bond may cross the cell's edge. An IAO charge is an atom's charge in our DFT code's intrinsic atomic orbitals. A distortion leaves out any shift of the whole sheet against the film.", "band_edges_eV": {"HSE06": {"monolayer WSe₂": {"valence": 0.0, "conduction": 1.75}, "amorphous Al₂O₃": {"valence": -2.42, "conduction": 3.02}}, "HISS": {"monolayer WSe₂": {"valence": 0.0, "conduction": 1.82}, "amorphous Al₂O₃": {"valence": -3.02, "conduction": 3.49}}, "TASK": {"monolayer WSe₂": {"valence": 0.0, "conduction": 1.49}, "amorphous Al₂O₃": {"valence": -1.91, "conduction": 4.21}}, "r²SCAN": {"monolayer WSe₂": {"valence": 0.0, "conduction": 1.41}, "amorphous Al₂O₃": {"valence": -1.76, "conduction": 2.53}}}, "lowest held charges as the Fermi level rises through the gap of monolayer WSe₂": {"HSE06": ["0", "−2"], "HISS": ["0", "−2"], "TASK": ["0", "−2"], "r²SCAN": ["0", "−2"]}, "charge_transition_levels": [{"charges": "0/−1", "eV": {"HSE06": 1.19, "HISS": 1.25, "TASK": 1.2, "r²SCAN": 0.89}, "against monolayer WSe₂": {"in the gap": ["HSE06", "HISS", "TASK", "r²SCAN"]}, "in_HSE06": {"both_charges_can_be_the_lowest": false, "mass_weighted_distortion_angstrom_root_u": 5.6, "from the edges of monolayer WSe₂, eV": {"over_valence": 1.19, "under_conduction": 0.56}, "from the edges of amorphous Al₂O₃, eV": {"over_valence": 3.61, "under_conduction": 1.83}, "at the fixed atoms of charge −1": {"vertical_level_eV": 0.29, "relaxation_energy_eV": 0.9}}}, {"charges": "0/−2", "eV": {"HSE06": 0.65, "HISS": 0.69, "TASK": 0.53, "r²SCAN": 0.38}, "against monolayer WSe₂": {"in the gap": ["HSE06", "HISS", "TASK", "r²SCAN"]}, "in_HSE06": {"both_charges_can_be_the_lowest": true, "mass_weighted_distortion_angstrom_root_u": 14.2, "note": "The two charges differ in their bonds, so the distortion and any relaxation energy include that rebonding, which may have a barrier.", "from the edges of monolayer WSe₂, eV": {"over_valence": 0.65, "under_conduction": 1.09}, "from the edges of amorphous Al₂O₃, eV": {"over_valence": 3.08, "under_conduction": 2.36}}}, {"charges": "−1/−2", "eV": {"HSE06": 0.12, "HISS": 0.13, "TASK": -0.14, "r²SCAN": -0.12}, "against monolayer WSe₂": {"in the gap": ["HSE06", "HISS"], "under the valence edge": ["TASK", "r²SCAN"]}, "in_HSE06": {"both_charges_can_be_the_lowest": false, "mass_weighted_distortion_angstrom_root_u": 12.6, "note": "The two charges differ in their bonds, so the distortion and any relaxation energy include that rebonding, which may have a barrier.", "from the edges of monolayer WSe₂, eV": {"over_valence": 0.12, "under_conduction": 1.63}, "from the edges of amorphous Al₂O₃, eV": {"over_valence": 2.54, "under_conduction": 2.9}, "at the fixed atoms of charge −1": {"vertical_level_eV": 1.67, "relaxation_energy_eV": 1.55}}}], "U = E(q+1) + E(q−1) − 2E(q), in eV, by q": {"−1": {"HSE06": -1.07, "HISS": -1.11, "TASK": -1.34, "r²SCAN": -1.01}}, "charge_states": [{"charge": "0", "formation_energy_eV": {"HSE06": -0.76, "HISS": -0.64, "r²SCAN": -0.85}, "in_HSE06": {"net_spin_moment_mu_B": 0, "atoms": [{"atom": "O221", "bonds_angstrom": {"Se30": 1.679, "Al106": 1.739}, "bond_angles_degrees": [150.3], "iao_charge": -0.84}, {"atom": "Al106", "bonds_angstrom": {"O147": 1.725, "O221": 1.739, "O184": 1.796, "O156": 1.832}, "bond_angles_degrees": [90.2, 102.0, 104.9, 109.5, 118.9, 129.5], "iao_charge": 1.36, "iao_charge_in_the_clean_stack": 1.32}, {"atom": "O116", "bonds_angstrom": {"Al78": 1.708, "Al92": 1.737}, "bond_angles_degrees": [108.3], "iao_charge": -0.99, "iao_charge_in_the_clean_stack": -0.92}, {"atom": "O191", "bonds_angstrom": {"Al78": 1.832, "Al109": 1.848, "Al110": 1.857}, "bond_angles_degrees": [90.0, 111.1, 157.8], "iao_charge": -0.91, "iao_charge_in_the_clean_stack": -0.87}], "new_bonds_angstrom": {"Se30–O221": 1.68, "Al98–O114": 2.12, "Al106–O156": 1.83, "Al106–O221": 1.74}, "broken_bonds_angstrom": {"Al106–O116": 3.32, "Al106–O191": 3.03}, "largest_move_of_a_host_atom_angstrom": {"within 5 Å": 1.19, "beyond": 1.07}, "included_correction_for_periodic_images_eV": -0.05, "near_atoms_angstrom": {"O221": [0.0, 0.0, 0.0], "Se30": [0.31, -0.19, -1.64], "Al106": [0.4, -0.33, 1.66], "O147": [-1.13, -0.8, 2.31], "O156": [1.17, 1.21, 2.27], "O184": [1.98, -1.17, 1.74], "Se33": [-1.3, 2.66, -1.37], "Se18": [-2.95, -0.23, -1.36], "W41": [0.35, 1.8, -3.06], "Se4": [2.0, 2.65, -1.35], "W29": [-1.4, -1.23, -3.07], "Se46": [-1.31, -3.09, -1.38], "Al65": [2.7, 0.32, 2.52], "Al98": [-2.29, 0.3, 3.0], "O116": [-0.98, -3.35, 1.64], "W1": [2.12, -1.23, -2.98], "Se2": [3.69, -0.22, -1.3], "Al92": [-2.27, -2.42, 2.34], "Al109": [2.51, -2.72, 2.59], "O191": [1.08, -2.43, 3.73], "Al78": [0.13, -3.74, 2.87], "Al110": [1.53, -1.24, 5.08]}}, "higher_forms_without_the_electronic_search": {"r²SCAN": [{"eV_higher": 1.02, "net_spin_moment_mu_B": 0, "new_bonds_angstrom": {"W29–O221": 2.33, "Se30–O221": 1.81, "Al106–O221": 1.84}, "broken_bonds_angstrom": {"Al106–O191": 2.93}}, {"eV_higher": 1.08, "net_spin_moment_mu_B": 0, "new_bonds_angstrom": {"Se18–O221": 1.67, "Al92–O221": 1.96, "Al98–O114": 2.12}}, {"eV_higher": 1.34, "net_spin_moment_mu_B": 0, "new_bonds_angstrom": {"Se33–O221": 1.65}}, {"eV_higher": 1.89, "net_spin_moment_mu_B": 0, "new_bonds_angstrom": {"Se33–O221": 1.73, "W41–O221": 2.07}}]}}, {"charge": "−1", "formation_energy_eV": {"HSE06": 0.43, "HISS": 0.61, "r²SCAN": 0.04}, "in_HSE06": {"net_spin_moment_mu_B": 1, "atoms": [{"atom": "O221", "bonds_angstrom": {"Al106": 1.721, "Se30": 1.836}, "bond_angles_degrees": [121.9], "iao_charge": -0.87}, {"atom": "W1", "bonds_angstrom": {"Se3": 2.501, "Se31": 2.505, "Se16": 2.507, "Se15": 2.517, "Se2": 2.526, "Se30": 2.645}, "iao_charge": 0.28, "iao_charge_in_the_clean_stack": 0.32}, {"atom": "Al106", "bonds_angstrom": {"O221": 1.721, "O147": 1.733, "O184": 1.81, "O156": 1.845}, "bond_angles_degrees": [89.2, 102.7, 105.8, 113.1, 119.8, 125.2], "iao_charge": 1.34, "iao_charge_in_the_clean_stack": 1.32}, {"atom": "O116", "bonds_angstrom": {"Al78": 1.705, "Al92": 1.731}, "bond_angles_degrees": [109.1], "iao_charge": -0.98, "iao_charge_in_the_clean_stack": -0.92}, {"atom": "O191", "bonds_angstrom": {"Al78": 1.828, "Al110": 1.842, "Al109": 1.863}, "bond_angles_degrees": [90.0, 111.5, 157.9], "iao_charge": -0.91, "iao_charge_in_the_clean_stack": -0.87}], "new_bonds_angstrom": {"Se30–O221": 1.84, "Al98–O114": 2.09, "Al106–O156": 1.84, "Al106–O221": 1.72}, "broken_bonds_angstrom": {"Al106–O116": 3.37, "Al106–O191": 3.08}, "largest_move_of_a_host_atom_angstrom": {"within 5 Å": 1.24, "beyond": 0.99}, "hirshfeld_spins": {"W1": 0.44, "O221": 0.23, "Se30": 0.19}, "hyperfine_couplings_MHz": [{"atom": "Se30", "isotope": "Se-77", "isotropic": 1756.7, "principal_values": [1639.9, 1746.5, 1883.7]}, {"atom": "O221", "isotope": "O-17", "isotropic": -73.5, "principal_values": [-159.1, -31.8, -29.6]}, {"atom": "W1", "isotope": "W-183", "isotropic": 80.4, "principal_values": [53.3, 76.1, 111.9]}, {"atom": "Se31", "isotope": "Se-77", "isotropic": -13.7, "principal_values": [-33.5, -19.6, 12.1]}], "localised_orbitals": [{"eV": 0.29, "spin": "up", "filling": 1.0, "share_on_the_near_atoms": 0.44, "largest_shares": {"W1": 0.27, "Se30": 0.2, "O221": 0.16}}, {"eV": 1.71, "spin": "down", "filling": 0.0, "share_on_the_near_atoms": 0.46, "largest_shares": {"W1": 0.23, "O221": 0.16, "Se30": 0.16}}], "included_correction_for_periodic_images_eV": 0.1, "near_atoms_angstrom": {"O221": [-0.27, 0.17, 0.08], "Se30": [0.7, -0.36, -1.38], "Al106": [0.22, -0.22, 1.69], "O184": [1.81, -1.08, 1.75], "O147": [-1.25, -0.77, 2.41], "O156": [1.05, 1.3, 2.33], "Se18": [-2.57, -0.41, -1.38], "Se33": [-0.9, 2.5, -1.37], "W29": [-0.92, -1.35, -3.03], "W41": [0.75, 1.54, -3.01], "Al65": [2.56, 0.38, 2.53], "Se46": [-0.88, -3.25, -1.39], "Se4": [2.41, 2.47, -1.35], "O116": [-1.14, -3.3, 1.66], "Al98": [-2.43, 0.35, 3.03], "Al92": [-2.4, -2.35, 2.37], "W1": [2.47, -1.36, -3.08], "Se15": [2.42, -3.23, -1.39], "Se2": [4.07, -0.4, -1.38], "Al109": [2.39, -2.65, 2.55], "O191": [0.97, -2.4, 3.73], "Al78": [0.01, -3.69, 2.87], "Se31": [0.75, -0.4, -4.63], "Al110": [1.41, -1.2, 5.06], "Se16": [2.43, -3.26, -4.72], "Se3": [4.11, -0.38, -4.69]}}, "higher_forms_without_the_electronic_search": {"HSE06": [{"eV_higher": 0.2, "net_spin_moment_mu_B": 1, "new_bonds_angstrom": {"Se33–O221": 1.83, "Al87–O205": 2.04, "Al98–O114": 2.07, "Al106–O156": 1.83, "Al106–O221": 1.72}, "broken_bonds_angstrom": {"Al49–O164": 2.63, "Al106–O116": 3.53, "Al106–O191": 3.2, "Al110–O205": 2.56}}], "r²SCAN": [{"eV_higher": 0.17, "net_spin_moment_mu_B": 1, "new_bonds_angstrom": {"Se33–O221": 1.9, "Al87–O205": 2.04, "Al98–O114": 2.07, "Al106–O156": 1.84, "Al106–O221": 1.74}, "broken_bonds_angstrom": {"Al49–O164": 2.64, "Al106–O116": 3.55, "Al106–O191": 3.22, "Al110–O205": 2.58}}, {"eV_higher": 0.2, "net_spin_moment_mu_B": 1, "new_bonds_angstrom": {"Se30–O221": 1.87, "Al106–O221": 1.73}, "broken_bonds_angstrom": {"Al106–O191": 2.7}}]}}, {"charge": "−2", "formation_energy_eV": {"HSE06": 0.55, "HISS": 0.74, "r²SCAN": -0.08}, "in_HSE06": {"net_spin_moment_mu_B": 0, "atoms": [{"atom": "O221", "bonds_angstrom": {"Al106": 1.733, "Al98": 1.787}, "bond_angles_degrees": [96.1], "iao_charge": -1.0}, {"atom": "Al74", "bonds_angstrom": {"O176": 1.755, "O197": 1.767, "O167": 1.807, "O193": 1.845}, "bond_angles_degrees": [90.3, 91.1, 95.0, 116.0, 119.4, 134.4], "iao_charge": 1.34, "iao_charge_in_the_clean_stack": 1.32}, {"atom": "O152", "bonds_angstrom": {"Al96": 1.83, "Al63": 1.851, "Al59": 1.907}, "bond_angles_degrees": [95.3, 126.4, 133.2], "iao_charge": -0.9, "iao_charge_in_the_clean_stack": -0.87}, {"atom": "O200", "bonds_angstrom": {"Al66": 1.686, "Al88": 1.687}, "bond_angles_degrees": [126.7], "iao_charge": -0.93, "iao_charge_in_the_clean_stack": -0.88}, {"atom": "Al94", "bonds_angstrom": {"O174": 1.781, "O208": 1.847, "O193": 1.884, "O147": 1.888, "O211": 1.917}, "iao_charge": 1.33, "iao_charge_in_the_clean_stack": 1.33}, {"atom": "O142", "bonds_angstrom": {"Al49": 1.79, "Al50": 1.81, "Al100": 1.811}, "bond_angles_degrees": [93.4, 125.4, 128.9], "iao_charge": -0.91, "iao_charge_in_the_clean_stack": -0.87}, {"atom": "Al100", "bonds_angstrom": {"O177": 1.761, "O158": 1.77, "O160": 1.784, "O142": 1.811}, "bond_angles_degrees": [88.2, 97.0, 98.6, 106.3, 111.4, 147.2], "iao_charge": 1.37, "iao_charge_in_the_clean_stack": 1.34}, {"atom": "O169", "bonds_angstrom": {"Al90": 1.704, "Al71": 1.729}, "bond_angles_degrees": [116.7], "iao_charge": -0.93, "iao_charge_in_the_clean_stack": -0.89}], "new_bonds_angstrom": {"Al74–O193": 1.84, "Al94–O147": 1.89, "Al98–O114": 2.21, "Al98–O221": 1.79, "Al106–O221": 1.73}, "broken_bonds_angstrom": {"Al74–O152": 2.69, "Al74–O200": 3.22, "Al94–O142": 2.73, "Al100–O169": 2.6, "Al106–O191": 2.73}, "largest_move_of_a_host_atom_angstrom": {"within 5 Å": 1.08, "beyond": 0.63}, "included_correction_for_periodic_images_eV": 0.28, "near_atoms_angstrom": {"O221": [-1.19, 0.03, 0.91], "Se30": [0.38, -0.75, -1.28], "Al106": [-0.07, -1.03, 1.7], "O184": [1.73, -1.04, 1.72], "Se33": [-1.29, 2.14, -1.22], "W41": [0.36, 1.19, -2.88], "Se4": [2.02, 2.14, -1.22], "Al98": [-2.09, 0.5, 2.38], "O156": [1.47, 1.76, 2.25], "Se18": [-2.94, -0.74, -1.26], "O116": [-0.74, -2.78, 1.68], "O147": [-1.13, -0.86, 3.15], "Al65": [2.53, 0.47, 2.4], "W29": [-1.29, -1.67, -2.92], "O176": [-1.08, 1.94, 3.05], "W1": [2.04, -1.68, -2.92], "Se2": [3.67, -0.73, -1.26], "Se46": [-1.31, -3.58, -1.28], "Al63": [0.62, 3.22, 2.64], "O193": [-2.58, 0.47, 4.5], "Al74": [-1.46, 1.92, 4.76], "Al94": [-1.76, -1.18, 4.9], "O208": [-2.23, -2.79, 4.13], "O174": [-0.17, -0.85, 5.63], "O152": [0.44, 3.79, 4.39], "O167": [-2.75, 3.16, 4.53], "O197": [-0.16, 1.69, 5.93], "Al59": [1.15, 2.95, 5.94], "Al50": [-1.82, -4.25, 5.06], "O211": [-3.17, -1.15, 6.2], "O142": [-1.2, -3.32, 6.49], "Al96": [0.29, 5.45, 5.15], "Al49": [0.51, -3.26, 7.02], "O158": [-3.45, -4.27, 6.02], "Al88": [-2.51, 2.03, 7.86], "O200": [-1.64, 3.45, 7.59], "Al100": [-2.68, -3.63, 7.48], "Al66": [-2.26, 4.94, 7.09], "O177": [-2.53, -2.29, 8.6], "O160": [-2.43, -5.2, 8.29], "O169": [-4.96, -3.21, 8.66], "Al71": [-4.71, -3.06, -8.93], "Al90": [-6.5, -2.77, 8.08]}}, "change of HSE06's formation energy in a cell of twice the area, eV": 0.12, "higher_forms_without_the_electronic_search": {"HSE06": [{"eV_higher": 0.18, "net_spin_moment_mu_B": 0, "new_bonds_angstrom": {"Al94–O147": 1.82, "Al98–O221": 1.8, "Al106–O221": 1.73}, "broken_bonds_angstrom": {"Al92–O147": 2.92, "Al94–O142": 2.89, "Al100–O169": 2.63, "Al106–O191": 2.81}}], "r²SCAN": [{"eV_higher": 0.18, "net_spin_moment_mu_B": 0, "new_bonds_angstrom": {"Al94–O147": 1.83, "Al98–O221": 1.8, "Al106–O221": 1.74}, "broken_bonds_angstrom": {"Al74–O200": 2.71, "Al92–O147": 2.79, "Al94–O142": 2.88, "Al100–O169": 2.52, "Al106–O191": 2.8}}, {"eV_higher": 0.23, "net_spin_moment_mu_B": 0, "new_bonds_angstrom": {"Al94–O147": 1.94, "Al98–O114": 2.05, "Al98–O221": 1.84, "Al106–O156": 1.89, "Al106–O221": 1.73}, "broken_bonds_angstrom": {"Al74–O200": 2.86, "Al94–O142": 2.84, "Al100–O169": 2.59, "Al106–O116": 3.2, "Al106–O191": 3.12}}, {"eV_higher": 0.5, "net_spin_moment_mu_B": 0, "new_bonds_angstrom": {"Se30–Al106": 2.58, "Al69–O147": 1.92, "Al78–O208": 2.06, "Al85–O114": 1.77, "Al98–O221": 1.72, "Al106–O221": 1.65}, "broken_bonds_angstrom": {"Al74–O200": 2.97, "Al95–O150": 2.63, "Al104–O138": 2.61, "Al106–O147": 3.59, "Al106–O191": 2.84, "Al111–O183": 2.48}}, {"eV_higher": 0.94, "net_spin_moment_mu_B": 0, "new_bonds_angstrom": {"Al87–O205": 2.03, "Al98–O114": 2.07, "Al106–O156": 1.88, "Al106–O221": 1.67}, "broken_bonds_angstrom": {"Al49–O164": 2.6, "Al106–O116": 3.49, "Al106–O191": 3.24, "Al110–O205": 2.61}}, {"eV_higher": 1.42, "net_spin_moment_mu_B": 0, "new_bonds_angstrom": {"Al106–O221": 1.68}, "broken_bonds_angstrom": {"Al106–O191": 2.87}}, {"eV_higher": 2.35, "net_spin_moment_mu_B": 0, "new_bonds_angstrom": {"Se18–O221": 2.15, "Al78–O208": 2.03, "Al92–O221": 1.69, "Al98–O114": 2.1}, "broken_bonds_angstrom": {"Al92–O208": 2.61}}]}}], "to_add_to_HSE06's_formation_energies_eV": {"with O from amorphous Al₂O₃ that is in equilibrium with the element Al": 5.04}, "charges_tried_and_not_held": {"HSE06": {"+1": "a hole lay in the stack's own filled states, wholly or in part"}, "r²SCAN": {"+1": "a hole lay in the stack's own filled states, wholly or in part"}}, "agreement_of_the_functionals": {"formation_energies_of_one_sign": "2 of 3"}, "run_times": ["r²SCAN relaxation in our DFT code (220 atoms): 133 s on 16 vCPUs (AMD EPYC).", "search of the defect's forms with the learned potential PET-MAD, 2 runs (221 atoms): 207 to 253 s each on 16 vCPUs (Intel Xeon).", "r²SCAN single point with a search for lower states in our DFT code (220 atoms): 331 s on 16 vCPUs (AMD EPYC).", "r²SCAN rough single points on the proposed forms in our DFT code, 8 runs (221 atoms): 67 to 137 s each on 16 vCPUs (AMD EPYC 9755, Intel Xeon 6975P-C).", "r²SCAN relaxation in our DFT code, 29 runs (220 to 221 atoms): 13 to 32 s each on one H100.", "relaxations with a learned potential, and not DFT, 6 runs (221 atoms): 7 to 15 s each on one shared H100.", "r²SCAN single point with a search for lower states in our DFT code, 4 runs (221 atoms): 15 to 20 s each on one H100.", "HSE06 relaxation in our DFT code, 2 runs (220 to 440 atoms): 34 to 50 s each on one H200.", "HSE06 single point with a search for lower states in our DFT code (220 atoms): 45 s on one H200.", "HSE06 relaxation in our DFT code, 11 runs (221 to 441 atoms): 19 to 186 s each on one H100.", "HSE06 single point with a search for lower states in our DFT code, 5 runs (221 atoms): 40 to 46 s each on one H100.", "HISS single point with a search for lower states in our DFT code, 4 runs (220 to 221 atoms): 61 to 72 s each on one H100.", "TASK single point with a search for lower states in our DFT code, 3 runs (221 atoms): 15 to 20 s each on one H100.", "TASK single point with a search for lower states in our DFT code (220 atoms): 304 s on 16 vCPUs (AMD EPYC)."]}